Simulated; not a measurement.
{"formula": "Ag2Te3S", "space_group": "Cc", "property": "surface energy and work function", "of": {"face": "(0 0 1)", "terminations": ["Te, with Te at 0.13 Å and S at 0.41 Å beneath it as cut", "Ag, with AgTe at 0.10 Å beneath it as cut"]}, "method": {"name": "r²SCAN+rVV10 on a slab", "program": "dft", "known_error": "In our r²SCAN tests, work functions were 0.2 eV too low on average and up to 0.7 (37 faces of 16 crystals), and five elements' mean surface energies within 21% of measurement; compounds' are untested."}, "notes": ["The surface stress is rough: in our test on one face of a metal, it went from 0.8 to 1.9 N/m with the mesh and the thickness.", "The slab's two sides differ, so its energy and stress are their means, and any pair of numbers is in the order of the terminations.", "The slab is bare and stoichiometric. A learned potential (PET-OMat) chose its cut and starting positions, from which r²SCAN+rVV10 relaxed it, with its middle held. A reconstruction may have been missed, and no other thickness was tried.", "The values leave out spin–orbit coupling.", "The remaining notes are on the crystal's structure and ground state.", "r²SCAN+rVV10 puts Cu's and Ag's filled d levels too high, so such a compound's gap is typically 0.6 to 1.1 eV too narrow, and can close."], "caution": "Some of these results are doubtful; see the notes after them.", "values": {"mean_surface_energy_J_per_m2": 0.46, "work_function_eV": [5.53, 4.93], "mean_tensile_surface_stress_averaged_over_directions_N_per_m": 0.5, "outer_atoms_move_out_from_slab_middle_A": [{"Te": -0.05}, {"Ag": -0.29}]}, "structure": {"cell": {"a": 7.32, "b": 12.256, "c": 8.227, "beta": 122.02}, "sites": [["Ag", "4a", 0, 0.0078, 0], ["Ag", "4a", -0.0483, 0.34, 0.4839], ["Te", "4a", 0.4309, 0.3541, 0.2042], ["Te", "4a", 0.4284, 0.3169, 0.723], ["Te", "4a", 0.4632, 0.1508, 0.4978], ["S", "4a", 0.4258, 0.0025, 0.1638]], "relaxed_in": "r²SCAN+rVV10", "starting_structure": "a calculated one from the Open Quantum Materials Database", "slab": {"atoms": 24, "thickness_A": 14.0, "surface_cell": {"a": 7.14, "b": 7.14, "gamma": 118.3}}}, "ground_state": {"method": "r²SCAN+rVV10", "program": "dft", "energy_above_hull_meV_per_atom": 50, "magnetic_order": "none"}, "notes_on_the_results": {"notes": ["Relaxing moves S atoms by up to 2.3 Å, so the values are of a face that has rearranged, and may no longer end as it was cut.", "The cut breaks 8.9 Ag–Te (2.78 to 3.25 Å) bonds per nm², besides 4.5 Te–Te (3.35 to 3.39 Å) and 2.2 Ag–S (3.23 Å) contacts, for the two new faces together.", "Another cut of this face gives 0.45 J/m², as the mean of its two sides.", "The remaining notes are on the crystal's structure and ground state.", "The crystal's relaxation moved far from the starting structure."]}, "run_times": {"this_property": ["The learned potential PET-OMat, first guess at the structure, which DFT may not use (12 atoms): 12 s on 4 vCPUs (Intel Xeon).", "The learned potential PET-OMat, screening and relaxations of candidate slabs, 3 runs (at most 128 atoms): from 1.9 min (1 face) to 14 min (17 faces) on 16 vCPUs (AMD EPYC), summing to 20 min.", "r²SCAN+rVV10 relaxation in a fixed cell, 6 runs (cell with vacuum): from 2.6 min (48 atoms, 15 k-points, 9 steps) to 32 min (96 atoms, 9 k-points, 22 steps) on 16 vCPUs (Intel Xeon), summing to 68 min.", "r²SCAN+rVV10 single point, 11 runs: from 69 s (12 atoms, 640 k-points) to 16 min (96 atoms, 20 k-points, cell with vacuum) on 16 vCPUs (Intel Xeon), summing to 50 min.", "r²SCAN+rVV10 single point with band energies (48 atoms, 30 k-points, bands at 14 k-points, cell with vacuum): 7.2 min on 16 vCPUs (Intel Xeon).", "Together these used 39 vCPU-hours.", "These runs were for 6 cuts of its faces together."]}}